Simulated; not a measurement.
{"formula": "Tl3ErBr6", "space_group": "C2", "property": "relaxed structure and formation energy", "method": {"name": "r²SCAN+rVV10", "program": "Our DFT code, and our DFT code for spin–orbit coupling"}, "notes": ["A learned potential took the relaxation's first steps, and DFT finished it. No distortion of lower symmetry was looked for, except any that an order of spins or orbitals brings, so the crystal may be unstable against one.", "The values with spin–orbit coupling rest on a further run, with no atom moved. All the others leave it out. In our tests on six compounds, our DFT code and VASP differed by 0.01 eV per atom on average in the coupling's effect on the formation energy.", "The hull is built from a list of measured and predicted phases of these elements, in the same method. Most of those were relaxed by a learned potential and then loosely by DFT, which in a few left the potential's cell as it was.", "A label such as Tl1 counts that element's sites, in the structure's order.", "Er is calculated as trivalent, with its 4f electrons held in the core, so their moment and levels are left out. Its PAW file is pslibrary's, regenerated with an added f projector that was set by agreement with VASP.", "The gap in r²SCAN+rVV10 is usually too narrow, but the 4f levels that are left out, above all Pr's and Tb's, can really lie inside a wide gap, and make the real one narrower still.", "With spin–orbit coupling a gap in r²SCAN+rVV10 is usually too narrow, so it needn't be nearer the real one than the gap without."], "structure": {"cell": {"a": 8.002, "b": 13.801, "c": 7.355, "beta": 112.95}, "sites": [["Tl", "2a", 0, 0, 0], ["Tl", "2a", 0, 0.3318, 0], ["Tl", "2b", 0, 0.4867, 0.5], ["Er", "2a", 0, 0.6701, 0], ["Br", "4c", 0.2002, 0.6695, 0.7649], ["Br", "4c", 0.2306, 0.5281, 0.2346], ["Br", "4c", 0.2261, 0.8097, 0.2411]], "relaxed_in": "r²SCAN+rVV10", "before_relaxation": {"source": "a calculated one, made by putting other elements into a structure from the Materials Project or the Crystallography Open Database and relaxing it with the learned potential PET-OMat", "space_group": "C2", "cell": {"a": 8.334, "b": 13.697, "c": 8.061, "beta": 110.52}, "sites": [["Tl", "2a", 0, 0, 0], ["Tl", "2a", 0, 0.3277, 0], ["Tl", "2b", 0, 0.4962, 0.5], ["Er", "2a", 0, 0.6686, 0], ["Br", "4c", 0.1942, 0.6651, 0.7778], ["Br", "4c", 0.2106, 0.5238, 0.214], ["Br", "4c", 0.217, 0.8113, 0.2102]]}}, "values": {"formation_energy_eV_per_atom": -1.389, "energy_above_hull_meV_per_atom": 39, "band_gap_eV": 3.37, "gap_is_direct": false, "least_direct_gap_eV": 3.51, "density_g_per_cm3": 5.59, "volume_Å3_per_atom": 37.4, "magnetic_order_without_4f_moments": "none", "formation_energy_with_spin_orbit_eV_per_atom": -1.338, "band_gap_with_spin_orbit_eV": 3.07, "least_direct_gap_with_spin_orbit_eV": 3.23, "dimensions_of_bonding": 3, "is_polar": true, "nearest_neighbours_Å": {"Er–Br": 2.76, "Tl–Br": 3.21}, "neighbours": {"Tl1 and Tl2": "6 Br at 3.24 to 3.35 Å [TlBr₆ octahedron, angles 72 to 99°]", "Tl3": "6 Br (2 at 3.21, 2 at 3.22 and 2 at 3.34 Å) [TlBr₆ octahedron, angles 76 to 101°]", "Er": "6 Br (2 at 2.76 and 4 at 2.78 Å) [ErBr₆ octahedron]", "Br1, Br2 and Br3": "1 Er at 2.76 to 2.78 Å and 3 Tl at 3.21 to 3.35 Å"}, "lowest_mixture_of_other_formulas": [{"formula": "TlBr", "space_group": "Pm-3m", "share_of_atoms": 0.6, "formation_energy_eV_per_atom": -0.954, "structure_is_from": "the Materials Project"}, {"formula": "ErBr3", "space_group": "C2/m", "share_of_atoms": 0.4, "formation_energy_eV_per_atom": -2.121, "structure_is_by_analogy": true}], "energy_above_that_mixture_meV_per_atom": 32}, "notes_on_the_results": {"notes": ["Through their 6 Br, Tl1 and Tl2 each share edges with 5 Tl and 3 Er, and corners with 2 Tl (Tl–Br–Tl 162 to 163°). Through its 6 Br, Tl3 shares edges with 4 Tl and 2 Er, and corners with 4 Tl (Tl–Br–Tl 162 to 163°) and 2 Er. Through its 6 Br, Er shares edges with 8 Tl, and corners with 2 Tl.", "The formation energy is relative to hcp Tl, hcp Er (with weak ferromagnetic 5d moments in r²SCAN+rVV10; another order or stacking of that metal may lie slightly lower) and solid Br₂.", "The crystal lies 39 meV per atom above another structure of this formula, one from OQMD in space group P2_1/c. That structure has a formation energy of −1.428 eV per atom and 34.2 Å³ per atom, and is listed with 20 atoms in its primitive cell. On its own mesh of k-points, that structure's gap is 3.7 eV in r²SCAN+rVV10.", "Formation energies here have false steps from one lanthanide to the next. The energy above the hull mostly cancels these steps. These calculations overstate the lanthanides' contraction. In our r²SCAN tests against measured cells, insulators' volumes were typically 2% too large with Pr or Nd and 1 to 2% too small with Dy to Tm, against 0.5% too large with Y, La or Lu.", "No moments survive from a start with parallel spins.", "The band gap is indirect, from the zone-boundary point k = (0, 1, 0) to Γ. The least direct gap lies at Γ. Here k is in the reciprocal axes of the conventional cell.", "The earlier builds can't add it with PAW files that hold 4f electrons in the core. The two runs' gaps are 3.06 eV with the coupling and 3.36 eV without it, and the gap that is given adds that change to the ground state's own."], "on_the_method": {"known_error": "On compounds with a large volume per atom in our tests, it missed measured formation enthalpies by 0.06 eV per atom and volumes by 1.7% on average. Its competing phases and elements may have used any of our builds. Put on one zero, their energies agreed within 0.13 meV per atom in nine of ten, but about one magnetic run in fifty ended in another state."}}, "run_times": {"relaxation_and_ground_state": ["Our DFT code, r²SCAN+rVV10 single point (10 atoms, 3×3×3 k-mesh, spin-polarised): 30 s on 4 vCPUs (Intel Xeon).", "Our DFT code, r²SCAN+rVV10 relaxation, 3 runs (10 atoms): from 6 s (5×5×5 k-mesh, 2 steps) to 25 s (3×3×3 k-mesh, 9 steps) on 16 vCPUs, summing to 41 s.", "Our DFT code, r²SCAN+rVV10 single point with band energies, 2 runs (10 atoms, 3×3×3 k-mesh): 6 s (bands at 81 k-points) and 17 s (bands at 36 k-points) on 16 vCPUs.", "Our DFT code, r²SCAN+rVV10 single point with band energies (10 atoms, 3×3×3 k-mesh, bands at 15 k-points): 15 s on 4 vCPUs (Intel Xeon).", "Our DFT code, r²SCAN+rVV10 single point with band energies (10 atoms, 3×3×3 k-mesh, bands at 11 k-points): 20 s on 4 vCPUs (Intel Xeon).", "Our DFT code, r²SCAN+rVV10+SOC single point with band energies (10 atoms, 3×3×3 k-mesh, bands at 11 k-points, with a search for the band edges over many further k-points): 2.4 min on 4 vCPUs (Intel Xeon).", "Together these used 31 vCPU-minutes."]}}